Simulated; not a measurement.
{"formula": "SrGeO3", "space_group": "C2/c", "property": "band gap", "method": {"name": "HSE06, without phonons or spin–orbit coupling, but for the values that name the coupling", "program": "dft"}, "notes": ["HSE06's band edges were sought on its k-mesh, at points where the ground state's bands lie at or near their edges, and where its own levels pointed to a narrower gap. So a place that symmetry doesn't fix is usually taken from those bands, and is only rough.", "Coordinates of k are in the reciprocal axes of the conventional cell."], "values": {"band_gap_eV": 5.28, "gap_type": "indirect", "valence_top_at": "near k = (0.14, 0, 0.26)", "conduction_bottom_at": "Γ", "least_direct_gap_eV": 5.34, "least_direct_gap_at": "Γ", "band_gap_with_spin_orbit_eV": 5.28}, "measured": ["Measured: band gap 5.2 eV (optical transmission).", "Measured on SrGeO3 (cubic perovskite, Pm-3m): smallest direct gap 3.5 eV."], "structure": {"cell": {"a": 12.562, "b": 7.273, "c": 11.265, "beta": 111.34}, "sites": [["Sr", "4c", 0.25, 0.25, 0], ["Sr", "8f", 0.0858, 0.2437, 0.4993], ["Ge", "4e", 0, 0.8433, 0.25], ["Ge", "8f", 0.1295, 0.4525, 0.2463], ["O", "4e", 0, 0.3504, 0.25], ["O", "8f", 0.0506, 0.0612, 0.899], ["O", "8f", 0.1161, 0.3011, 0.7486], ["O", "8f", 0.1251, 0.4066, 0.0951], ["O", "8f", 0.2276, 0.4038, 0.3944]], "relaxed_in": "r²SCAN", "starting_structure": "a measured one from the Crystallography Open Database"}, "ground_state": {"method": "r²SCAN", "program": "dft", "energy_above_hull_meV_per_atom": 0, "band_gap_eV": 4.13, "magnetic_order": "none"}, "notes_on_the_results": {"notes": ["At their nearest, the two edges' k-points lie 0.19 Å⁻¹ apart.", "Spin–orbit coupling doesn't change the gap in r²SCAN on this structure, and so is taken not to change HSE06's."], "on_the_method": {"known_error": "In our tests on crystals other than halides to which it gave 4 to 6 eV, HSE06 missed 14 measured band gaps by 0.4 eV on average, nearly always too narrow, and 28 edges of absorption by as much, either way."}}, "run_times": {"this_property": ["HSE06 single point with band energies (30 atoms, 15 k-points, bands at 1 k-point): 3.4 min on 16 vCPUs (AMD EPYC).", "r²SCAN+SOC single point with band energies (30 atoms, 24 k-points, with a search for the band edges): 30 min on 16 vCPUs (AMD EPYC).", "Together these used 8.8 vCPU-hours.", "Of these, the runs added for a study of the band edges with spin–orbit coupling used 7.9 vCPU-hours."]}}